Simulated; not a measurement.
{"formula": "As2Te3", "space_group": "C2/m", "property": "the elastic constants, and the bulk, shear and Young's moduli", "method": {"name": "small strains, starting from the crystal as relaxed in BEEF-vdW", "program": "VASP 6.6.1", "run_in": "BEEF-vdW", "as_run": ["VASP strained the relaxed crystal, in BEEF-vdW."], "by_quantity": ["bulk modulus: BEEF-vdW, Hill's mean"], "in_general": "The cell is strained slightly along each independent direction, its atoms are relaxed, and the elastic constants are read from the stresses, in the ground state's own method and magnetic order. The moduli are Hill's means for a dense polycrystal at 0 K. They say how a perfect crystal gives at first, and nothing of when it yields or breaks. Our DFT code, VASP or ABINIT gives the forces and stresses, and our own scripts fit the constants to them. Outside our DFT code they also relax the atoms, and they correct VASP's stress for its cutoff.", "caveats": ["The moduli of chains, molecules or separate atoms can depend strongly on how dispersion forces are treated. In our tests on seven such crystals, rVV10 multiplied r²SCAN's bulk modulus by 1.0 to 2.1, most in a noble gas and least in those with hydrogen bonds."]}, "notes": ["VASP strained the relaxed crystal, in BEEF-vdW.", "The moduli of chains, molecules or separate atoms can depend strongly on how dispersion forces are treated. In our tests on seven such crystals, rVV10 multiplied r²SCAN's bulk modulus by 1.0 to 2.1, most in a noble gas and least in those with hydrogen bonds."], "caution": "Some of these results are doubtful; see the notes after them.", "values": {"bulk_modulus_in_GPa": 16, "shear_modulus_in_GPa": 12, "Young's_modulus_in_GPa": 28}, "structure": {"cell": {"a": 15.073, "b": 4.085, "c": 10.35, "beta": 94.97}, "sites": [["As", "4i", 0.12, 0, 0.4316], ["As", "4i", 0.2934, 0, 0.8605], ["Te", "4i", 0.1308, 0, 0.9685], ["Te", "4i", 0.2779, 0, 0.3325], ["Te", "4i", 0.4624, 0, 0.7141]], "relaxed_in": "BEEF-vdW", "starting_structure": "a measured one from the Crystallography Open Database"}, "notes_on_the_results": {"notes": ["Elastic constants in GPa (atoms relaxed under strains of about 1%, x along a and y in the plane of a and b): C₁₁ = 22.2, C₁₂ = 5.0, C₁₃ = 3.7, C₂₂ = 72.7, C₂₃ = 16.7, C₃₃ = 27.2, C₄₄ = 23.6, C₅₅ = 8.8, C₆₆ = 5.8, C₁₅ = −2.2, C₂₅ = 6.0, C₃₅ = −0.6, C₄₆ = 3.5.", "A polycrystal, by Hill's mean: bulk modulus 16.4 GPa, shear modulus 11.7 GPa, Young's modulus 28.4 GPa, Poisson's ratio 0.21. The crystal is so anisotropic that the mean is only a rough guide, since Reuss's and Voigt's bounds put the bulk modulus between 13.7 and 19.2 GPa and the shear modulus between 9.4 and 14.1 GPa."]}, "run_times": {"this_calculation": ["The learned potential PET-OMat, finite-difference Hessian to precondition DFT's relaxation, 9 runs (10 atoms): 7 to 14 s each on 4 vCPUs, summing to 88 s.", "VASP, BEEF-vdW relaxation in a fixed cell for the elastic constants, 9 runs (10 atoms, 160 k-points): from 9.1 min (4 steps) to 20 min (5 steps) on 16 vCPUs, summing to 2.4 h.", "VASP, BEEF-vdW single point for the elastic constants (10 atoms, 160 k-points): 2.3 min on 16 vCPUs (AMD EPYC).", "Together these used 39 vCPU-hours."]}}